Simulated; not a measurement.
{"material": "amorphous Ga₁₀Te₇₂Se₁₈", "family": "selector and phase-change alloys", "design": {"base": "Te", "second": "Se", "second_percent": 18, "third": "Ga", "third_percent": 10, "fourth": null, "fourth_percent": 0}, "nominal_atomic_percent": {"Ga": 10.0, "Se": 18.0, "Te": 72.0}, "method": "One cell of this glass, which learned potentials quenched from the melt and DFT then relaxed. One cell's values scatter about the glass's. The melts were cooled under a load, which was chosen to bring six trial glasses near their measured densities. So fast a quench leaves more disorder than a real glass has, and the composition may really crystallise or unmix. VASP then calculated the cells in r²SCAN+rVV10 at one k-point, without spin. A cell counts as relaxed if no force is over 0.15 eV/Å. A learned potential proposes how the ions follow a strain or a field, and directions in which it slides are pinned. That can leave one cell's modulus a fifth too high. The moduli are Voigt's averages, an upper bound. Neighbours are counted within 0.4 Å of the sum of their covalent radii but not across four-membered rings, and their means are over the atoms. The mean bond length averages each kind of bond's median. The formation energy is from the elements' crystals and molecules, whose runs had their own cutoff and k-meshes, with no correction. The electrons' responses are plain r²SCAN's. The spectrum is of independent electrons on a finer mesh, with the empty bands raised by HSE06's shift. Tauc's line is fitted where α is 100,000 to 400,000 per cm. The index is at 1550 nm, from that spectrum alone. The index leaves out the defects' absorption, below the Tauc gap or under 0.25 eV in r²SCAN. A nearly gapless cell's index can be a fifth from the others'.", "check_against_measurements": {"summary": "Against measurements on chalcogenide films and glasses, this method's mean error, and its root-mean-square error in a change, were: density 3% low and 4% (32 cases, and 1 with no value); Young's modulus 14% low and 20% (32 cases); index 7% high and 11% (18 cases); dielectric constant κ 4% high and 24% (8 cases, and 2 with no value); Tauc gap 22% low and 29% (27 cases). Over amorphous materials of all sorts, they were 1% high and 2% for 50 bond lengths, and 1% high and 13% for 53 coordination numbers. Between like materials the Tauc gap did no better than predicting no change. There were too few cases to judge dielectric constant κ. No formation energy or thermal conductivity was compared.", "properties": {"density": {"bar": "met", "least_change_taken_as_resolved": "10%"}, "Young's modulus": {"bar": "missed, with an error in a change of 20%, against a bar of 13% and 44% for predicting no change", "least_change_taken_as_resolved": "22%"}, "refractive index": {"bar": "missed, with an error in a change of 11%, against a bar of 3.5% and 22% for predicting no change", "least_change_taken_as_resolved": "13%"}, "mean bond length": {"bar": "missed, with an error in a change of 2.7% among films, against a bar of 2% and 22% for predicting no change", "least_change_taken_as_resolved": "4%"}, "mean coordination number": {"bar": "missed, with an error in a change of 13% (15% among films), against a bar of 10% and 69% for predicting no change", "least_change_taken_as_resolved": "17%"}}, "failed": {"Tauc gap, between like materials": "an error in a change of 29%, against a bar of 9% and 24% for predicting no change"}}, "atoms_in_the_cell": {"Ga": 10, "Se": 18, "Te": 72}, "density_g_per_cm3": 5.467, "youngs_modulus_gpa": 19.368, "mean_coordination": 2.46, "mean_bond_length_angstrom": 2.693, "formation_energy_ev_per_atom": -0.051, "bulk_modulus_gpa": 16.591, "shear_modulus_gpa": 7.418, "failures": [], "structure_from_the_learned_potential": {"cubic_cell_side_angstrom": 15.038, "positions_angstrom": {"Ga": [[7.023, 4.418, 11.299], [3.455, 4.392, 11.185], [0.986, 6.203, 11.388], [3.174, 11.533, 3.561], [2.796, 10.566, 0.16], [12.806, 7.453, 10.985], [0.222, 9.614, 12.629], [3.332, 7.583, 13.206], [1.309, 12.535, 12.391], [9.226, 7.561, 11.389]], "Se": [[4.97, 10.291, 4.657], [12.998, 9.701, 11.873], [1.575, 10.663, 10.871], [10.453, 13.542, 1.441], [8.182, 2.359, 10.674], [13.849, 12.786, 3.059], [14.623, 6.781, 9.604], [4.064, 9.858, 13.311], [8.654, 5.606, 12.688], [5.161, 3.694, 12.649], [10.825, 7.379, 9.626], [1.251, 3.929, 11.993], [1.251, 10.096, 3.579], [13.172, 9.544, 1.249], [0.562, 11.288, 14.396], [3.773, 12.325, 1.383], [0.831, 7.474, 13.526], [3.357, 6.847, 10.883]], "Te": [[11.383, 6.058, 5.78], [8.154, 13.899, 2.844], [6.891, 8.377, 10.465], [4.537, 6.008, 14.929], [13.339, 2.65, 10.395], [3.27, 0.74, 10.971], [12.745, 1.99, 14.111], [2.51, 14.047, 8.96], [6.683, 0.709, 1.273], [4.894, 7.978, 1.876], [9.588, 11.374, 11.247], [7.587, 4.196, 1.658], [5.944, 14.819, 6.921], [8.945, 13.603, 9.368], [2.363, 8.56, 7.635], [10.9, 2.228, 1.162], [12.58, 12.707, 13.979], [11.541, 12.268, 6.266], [12.713, 5.758, 13.036], [6.775, 14.987, 13.658], [1.706, 1.998, 0.111], [9.873, 9.325, 13.321], [8.811, 11.839, 5.643], [10.098, 13.345, 13.091], [3.796, 8.091, 5.327], [14.142, 14.089, 11.92], [6.628, 5.638, 9.047], [0.308, 4.189, 1.113], [2.059, 8.543, 1.736], [0.656, 0.78, 7.741], [8.819, 9.297, 4.547], [5.901, 3.074, 7.947], [2.16, 0.406, 2.616], [10.478, 6.433, 0.198], [11.577, 9.96, 7.887], [5.706, 4.115, 3.731], [5.217, 12.127, 10.525], [11.079, 4.048, 11.62], [12.555, 7.122, 1.926], [13.568, 7.845, 5.924], [8.714, 1.938, 4.469], [12.679, 2.007, 6.4], [12.853, 13.456, 9.531], [2.167, 2.726, 4.65], [2.723, 4.489, 2.509], [7.082, 9.376, 13.777], [0.936, 10.892, 6.918], [0.357, 6.423, 4.441], [8.831, 4.075, 6.25], [14.761, 13.945, 5.89], [3.247, 14.026, 13.227], [11.313, 0.797, 9.688], [12.14, 14.89, 2.754], [7.845, 9.807, 8.23], [5.425, 14.472, 4.242], [11.563, 4.198, 3.166], [12.598, 10.667, 3.584], [14.603, 0.197, 0.082], [8.254, 6.92, 1.976], [14.248, 10.513, 9.17], [6.538, 14.612, 10.332], [1.847, 5.169, 6.444], [8.819, 1.812, 13.088], [7.204, 11.2, 0.895], [2.6, 13.728, 5.012], [9.457, 10.067, 1.971], [3.278, 3.224, 8.809], [5.438, 11.175, 7.985], [12.588, 4.376, 7.796], [13.899, 2.913, 4.016], [8.685, 0.221, 6.696], [6.843, 5.922, 5.392]]}}, "structure_relaxed_by_dft": {"cubic_cell_side_angstrom": 15.087, "positions_angstrom": {"Ga": [[6.997, 4.368, 11.489], [3.413, 4.329, 11.248], [0.903, 6.125, 11.403], [3.386, 11.639, 3.508], [2.652, 10.624, 0.134], [12.683, 7.397, 10.998], [0.104, 9.518, 12.627], [3.268, 7.576, 13.225], [1.224, 12.415, 12.349], [9.11, 7.506, 11.399]], "Se": [[5.422, 10.598, 4.365], [12.931, 9.643, 11.839], [1.441, 10.527, 10.84], [10.267, 13.924, 1.31], [8.153, 2.297, 10.886], [13.674, 12.913, 2.872], [14.54, 6.752, 9.635], [3.943, 9.88, 13.331], [8.683, 5.575, 12.814], [5.086, 3.695, 12.79], [10.715, 7.215, 9.658], [1.175, 3.847, 11.984], [1.546, 10.12, 3.814], [13.229, 9.505, 1.422], [0.414, 11.233, 14.371], [3.64, 12.463, 1.279], [0.76, 7.402, 13.551], [3.253, 6.777, 10.904]], "Te": [[11.764, 5.888, 6.163], [8.119, 14.199, 2.804], [6.784, 8.325, 10.459], [4.574, 6.061, 14.92], [13.291, 2.461, 10.699], [3.143, 0.617, 10.953], [12.874, 2.012, 13.825], [2.452, 13.795, 9.021], [6.789, 1.123, 1.376], [4.949, 8.13, 1.73], [9.608, 11.189, 11.106], [7.799, 4.432, 1.87], [5.922, 0.163, 7.294], [8.865, 13.569, 9.366], [3.376, 8.793, 7.6], [11.096, 2.595, 1.12], [12.517, 12.756, 13.861], [11.269, 12.286, 6.43], [12.722, 5.706, 13.062], [6.485, 0.01, 13.948], [1.787, 1.896, 0.051], [9.815, 9.29, 13.257], [8.751, 11.406, 5.495], [10.057, 13.286, 12.859], [4.577, 8.303, 5.105], [14.166, 13.994, 11.827], [6.67, 5.744, 9.29], [0.381, 4.093, 1.049], [2.096, 8.634, 1.82], [0.579, 0.533, 7.916], [8.867, 8.82, 4.016], [5.724, 3.039, 7.781], [2.273, 0.242, 2.596], [10.769, 6.479, 0.216], [11.471, 9.858, 7.872], [5.825, 4.453, 3.835], [5.157, 11.981, 10.431], [10.949, 3.98, 11.763], [12.565, 7.036, 2.247], [13.742, 7.895, 5.85], [8.651, 1.906, 4.568], [12.691, 1.87, 6.501], [12.7, 13.304, 9.548], [2.173, 2.427, 4.393], [2.76, 4.399, 2.5], [7.02, 9.569, 13.681], [0.738, 11.365, 6.945], [0.759, 6.384, 4.892], [8.863, 3.912, 6.564], [14.702, 13.78, 6.044], [3.135, 13.933, 13.198], [11.243, 0.679, 9.854], [11.971, 0.287, 2.556], [7.865, 9.934, 7.854], [5.414, 0.031, 4.534], [11.59, 4.297, 3.445], [12.67, 10.782, 3.585], [14.657, 0.194, 14.878], [8.136, 7.176, 1.613], [14.147, 10.48, 9.153], [6.515, 14.432, 10.59], [2.427, 6.198, 7.084], [8.683, 1.642, 13.296], [7.333, 11.482, 0.657], [2.932, 13.8, 5.066], [9.581, 10.504, 1.879], [3.161, 3.134, 8.884], [5.494, 11.491, 7.728], [13.202, 4.212, 7.985], [13.903, 2.858, 4.181], [8.721, 0.21, 6.861], [7.172, 6.037, 5.612]]}}, "run_times": ["melt and quench on a learned NEP in LAMMPS, and an anneal on PET-MAD-S 1.6, 6 runs (100 atoms): 851 to 1,196 s each on 4 vCPUs (AMD EPYC).", "r²SCAN+rVV10 relaxation in VASP, 6 runs (100 atoms): 1,456 to 1,924 s each on 16 vCPUs (AMD EPYC, Intel Xeon).", "r²SCAN response to a field in VASP (100 atoms): 7,888 s on 16 vCPUs (AMD EPYC).", "r²SCAN+rVV10 force constants in VASP (100 atoms): 652 s on 16 vCPUs (AMD EPYC).", "r²SCAN+rVV10 elastic constants in VASP, 6 runs (100 atoms): 831 to 2,434 s each on 16 vCPUs (AMD EPYC).", "HSE06 levels in VASP, 4 runs (100 atoms): 167 to 277 s each on 16 vCPUs (AMD EPYC, Intel Xeon).", "r²SCAN optical spectrum in VASP, 4 runs (100 atoms): 436 to 644 s each on 16 vCPUs (AMD EPYC).", "r²SCAN response to a field in VASP, with no result, 3 runs: 73 to 144 s each on 16 vCPUs (AMD EPYC, Intel Xeon)."]}